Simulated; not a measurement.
{"formula": "Tl5SbSe6", "space_group": "C2/m", "property": "relaxed structure and formation energy", "method": {"name": "r²SCAN+rVV10", "program": "our DFT code"}, "notes": ["A learned potential took the relaxation's first steps, and DFT finished it. No distortion of lower symmetry was looked for, except any that an order of spins or orbitals brings, so the crystal may be unstable against one.", "The values with spin–orbit coupling rest on a further run, with no atom moved. All the others leave it out. In our tests on six compounds, our DFT code and VASP differed by 0.01 eV per atom on average in the coupling's effect on the formation energy.", "The hull is built from a list of measured and predicted phases of these elements, in the same method. Most of those were relaxed by a learned potential and then loosely by DFT, which in a few left the potential's cell as it was.", "Without spin–orbit coupling, which lowers free atoms of Tl, Pb, Bi and Po, the cohesive energy is too high.", "The states at the Fermi level are averaged over about 0.1 eV.", "A label such as Tl1 counts that element's sites, in the structure's order.", "The formation energy is relative to hcp Tl, rhombohedral Sb and trigonal Se.", "Our list of phases has no other structure of this formula, so none was compared."], "structure": {"cell": {"a": 7.19, "b": 12.465, "c": 7.76, "beta": 108.12}, "sites": [["Tl", "2a", 0, 0, 0], ["Tl", "4g", 0, 0.3327, 0], ["Tl", "4h", 0, 0.1664, 0.5], ["Sb", "2d", 0, 0.5, 0.5], ["Se", "4i", 0.2423, 0, 0.7194], ["Se", "8j", 0.2386, 0.3343, 0.7191]], "relaxed_in": "r²SCAN+rVV10", "before_relaxation": {"source": "a calculated one from the Alexandria database", "space_group": "C2/m", "cell": {"a": 7.316, "b": 12.74, "c": 7.804, "beta": 108.1}, "sites": [["Tl", "2a", 0, 0, 0], ["Tl", "4g", 0, 0.3326, 0], ["Tl", "4h", 0, 0.1653, 0.5], ["Sb", "2d", 0, 0.5, 0.5], ["Se", "4i", 0.2465, 0, 0.7216], ["Se", "8j", 0.2372, 0.3355, 0.7192]]}}, "values": {"formation_energy_eV_per_atom": -0.347, "energy_above_hull_meV_per_atom": 30, "cohesive_energy_eV_per_atom": 2.91, "band_gap_eV": 0.0, "states_at_fermi_level_per_eV_per_atom": 0.18, "unenhanced_sommerfeld_coefficient_mJ_per_K2_per_mol_of_atoms": 0.44, "density_g_per_cm3": 8.13, "volume_Å3_per_atom": 27.54, "magnetic_order": "none", "formation_energy_with_spin_orbit_eV_per_atom": -0.306, "band_gap_with_spin_orbit_eV": 0.0, "states_at_fermi_level_with_spin_orbit_per_eV_per_atom": 0.19, "dimensions_of_bonding": 3, "is_polar": false, "nearest_neighbours_Å": {"Sb–Se": 2.88, "Tl–Se": 2.9}, "neighbours": {"Tl1": "6 Se (4 at 3.16 and 2 at 3.18 Å) [TlSe₆ octahedron, angles 82 to 98°]", "Tl2": "6 Se (2 at 3.16 and 4 at 3.17 Å) [TlSe₆ octahedron, angles 81 to 98°]", "Tl3": "6 Se at 2.90 Å [TlSe₆ octahedron]", "Sb": "6 Se at 2.88 Å [SbSe₆ octahedron]", "Se1": "1 Sb at 2.88 Å and 5 Tl (2 at 2.90, 2 at 3.16 and 1 at 3.18 Å)", "Se2": "1 Sb at 2.88 Å and 5 Tl (2 at 2.90, 1 at 3.16 and 2 at 3.17 Å)"}, "lowest_mixture_of_other_formulas": [{"formula": "TlSe", "space_group": "I4/mcm", "share_of_atoms": 0.667, "formation_energy_eV_per_atom": -0.371, "structure_is_from": "the Materials Project"}, {"formula": "TlSbSe2", "space_group": "P2_1/m", "share_of_atoms": 0.333, "formation_energy_eV_per_atom": -0.389, "structure_is_from": "the Materials Project"}], "energy_above_that_mixture_meV_per_atom": 30}, "notes_on_the_results": {"notes": ["Through their 6 Se, Tl1 and Tl2 each share edges with 10 Tl and 2 Sb, and corners with 4 Tl (Tl–Se–Tl 173°) and 2 Sb. Through its 6 Se, Tl3 shares edges with 9 Tl and 3 Sb, and corners with 6 Tl (Tl–Se–Tl 173°). Through its 6 Se, Sb shares edges with 12 Tl, and corners with 6 Tl.", "The relaxed crystal is itself among the listed phases, one from Alexandria.", "No moments survive from a start with parallel spins."], "on_the_method": {"known_error": "On compounds with a large volume per atom in our tests, it missed measured formation enthalpies by 0.06 eV per atom and volumes by 1.7% on average. Its competing phases and elements may have used any of our builds. Put on one zero, their energies agreed within 0.13 meV per atom in nine of ten, but about one magnetic run in fifty ended in another state."}}, "run_times": {"relaxation_and_ground_state": ["The learned potential PET-MAD, first guess at the structure, which DFT may not use (12 atoms): 16 s on 4 vCPUs (Intel Xeon).", "Our DFT code, r²SCAN+rVV10 single point (12 atoms, 30 k-points, spin-polarised): 27 s on 4 vCPUs (Intel Xeon).", "Our DFT code, r²SCAN+rVV10 single point, 2 runs (12 atoms, 96 k-points, light settings): 6 s and 12 s (spin-polarised) on 16 vCPUs (Intel Xeon).", "Our DFT code, r²SCAN+rVV10 relaxation, 2 runs (12 atoms): 27 s (5×5×5 k-mesh, 8 steps) and 43 s (294 k-points, 6 steps) on 16 vCPUs (Intel Xeon).", "Our DFT code, r²SCAN+rVV10 single point with band energies (12 atoms, 180 k-points, bands at 215 k-points): 24 s on 16 vCPUs (Intel Xeon).", "Our DFT code, r²SCAN+rVV10 single point with density of states (12 atoms, 4×4×4 k-mesh, 8×8×8 k-mesh for the density of states): 15 s on 16 vCPUs (Intel Xeon).", "Our DFT code, r²SCAN+rVV10+SOC single point with density of states (12 atoms, 4×4×4 k-mesh, 8×8×8 k-mesh for the density of states): 68 s on 16 vCPUs (Intel Xeon).", "Together these used 55 vCPU-minutes."]}}